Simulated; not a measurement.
{"material": "amorphous Al₅₀Si₃₀Y₂₀ oxide", "nominal_atomic_percent": {"Al": 18.87, "O": 62.26, "Si": 11.32, "Y": 7.55}, "how_its_cells_were_made": "The learned potential PET-MAD-S 1.6 cooled 6 melts of about 98 atoms (starting temperature 3800 to 4400 K) at 84 to 96 K/ps, with its pressure corrected to DFT's, to 45% of their starting temperature, and then to 300 K in a few ps. VASP, in r²SCAN+rVV10 without spin, then relaxed each glass's atoms and volume at 0 K. Springs kept the hot anions from pairing. So fast a quench leaves more disorder than a real glass has, and the composition may really crystallise or unmix.", "cells": 6, "density": {"method": "The volume that VASP's r²SCAN+rVV10 gave after the learned potential's quench.", "known_error": "It was 4% from the measured density (root mean square) in 45 oxide glasses and dense films.", "g_per_cm3": 3.28}, "thermal_conductivity": {"method": "Calculated by the harmonic theory of Allen and Feldman, in r²SCAN+rVV10 without spin, by our plane-wave PAW DFT code. That relaxed each cell's atoms again at its volume, to 0.003 eV/Å, and found its force constants by perturbation theory, at 500 eV and Γ. They were interpolated to 4×4×4 wavevectors, with the long-ranged forces of the Born charges. A mode's diffusivity sums its couplings to the others by the heat flux, and we gave that sum's delta function a Gaussian's standard deviation of 1.4 to 1.5 meV, which is four spacings of the lower half of the modes. The modes have Bose–Einstein statistics, and the structure is frozen at every temperature. Anharmonicity, the long free paths of sound waves, any electrons' heat and a film's interfaces are left out.", "known_error": "It usually reads low, and it failed its check on films. For about 55 bulk oxide glasses at room temperature, it gave a median 0.8 of the measured value, and 0.65 to 1.1 for eight in ten. About a quarter of those were measured as diffusivities, which we multiplied by our own heat capacities. For 19 oxide and nitride films the median was 0.8 too, but that range was 0.5 to 1.6, and it predicted the changes between one laboratory's films no better than assuming none. In–Zn and In–Ga–Zn oxides read 0.45 to 0.75, and no oxide of Hf or Zr could be checked. Other temperatures are nearly unchecked, and the cold values can be much lower still, as Si₃N₄'s was at 100 K.", "numerical_tests": "In tests on three to fourteen oxide cells each, other k-points, a higher cutoff or HSE06 moved the value at 300 K by under 2%. Twice the atoms moved Al₂O₃'s by 2%, and SiO₂'s by −1 ± 8%. VASP's force constants, with our own sum, agreed within 3% in two cells.", "at_300_k_w_per_m_k": 0.932, "its_standard_error_over_the_cells": 0.03, "by_cell_at_300_k_w_per_m_k": {"1": 1.02, "2": 0.932, "3": 0.892, "4": 0.846, "5": 1.01, "6": 0.886}, "thermal_diffusivity_at_300_k_mm2_per_s": 0.436, "by_temperature_w_per_m_k": {"100 K": 0.436, "150 K": 0.625, "200 K": 0.761, "250 K": 0.859, "300 K": 0.932, "400 K": 1.03, "500 K": 1.08, "600 K": 1.12}}, "minimum_thermal_conductivity": {"method": "Cahill and Pohl's formula, for comparison, with the speeds of sound from Voigt's averages of VASP's r²SCAN+rVV10 elastic constants. For those a learned potential proposed how the ions follow a strain.", "known_error": "For about 75 oxides and nitrides, the value at 300 K was a median 1.0 times the measured one, and 0.7 to 1.6 for eight in ten. Such cells' Young's moduli average about a fifth under the measured ones, so the speeds are probably a tenth low.", "longitudinal_and_transverse_speeds_km_per_s": [6.28, 3.46], "at_300_k_w_per_m_k": 1.1, "at_high_temperature_w_per_m_k": 1.4}, "thermodynamics": {"method": "Our harmonic sums over the same r²SCAN+rVV10 modes of our DFT code, at constant volume.", "known_error": "They weren't checked against measurements. They leave out anharmonicity, expansion, the glass transition and the configurational entropy.", "heat_capacity_j_per_g_k": {"100 K": 0.229, "150 K": 0.367, "200 K": 0.482, "250 K": 0.576, "300 K": 0.652, "400 K": 0.759, "500 K": 0.827, "600 K": 0.871}, "vibrational_entropy_at_300_k_j_per_k_and_mole_of_atoms": 15.2, "zero_point_energy_mev_per_atom": 89.8}, "vibrations": {"method": "Our sums over the same harmonic r²SCAN+rVV10 modes and Allen–Feldman diffusivities of our DFT code, with the cells pooled. A participation ratio is 1 where all atoms share a mode's energy equally.", "known_error": "They weren't checked against measurements. In four cells of various glasses, VASP's wavenumbers agreed within about 5 cm⁻¹ (root mean square). So small a cell describes the lowest band poorly, and overstates a localised mode's participation ratio.", "columns": ["per cent of the modes", "their mean diffusivity in mm²/s", "per cent of the conductivity at 300 K", "their mean participation ratio at Γ", "per cent of the infrared intensity at Γ, by the Born charges of every cell"], "by_wavenumber_per_cm": {"0 to 100": [4.9, 0.857, 14.5, 0.28, 0.6], "100 to 200": [14.2, 0.576, 27.5, 0.38, 3.0], "200 to 300": [14.4, 0.471, 21.1, 0.47, 5.0], "300 to 400": [13.3, 0.394, 14.7, 0.46, 7.6], "400 to 500": [11.7, 0.341, 9.7, 0.44, 11.0], "500 to 600": [9.3, 0.276, 5.3, 0.35, 9.0], "600 to 700": [7.7, 0.25, 3.2, 0.31, 11.2], "700 to 800": [7.0, 0.207, 1.9, 0.22, 12.8], "800 to 900": [5.7, 0.147, 0.9, 0.13, 13.4], "900 to 1000": [5.9, 0.159, 0.7, 0.14, 12.5], "1000 to 1100": [4.3, 0.162, 0.4, 0.1, 9.5], "1100 to 1200": [1.7, 0.171, 0.1, 0.05, 4.4], "1200 to 1300": [0.1, 0.019, 0.0, 0.02, 0.2]}}, "dielectric_response": {"method": "Perturbation theory in r²SCAN+rVV10 by our DFT code, on a shifted 2×2×2 mesh, with the ions' part from the harmonic modes at Γ. One soft mode can dominate that part in a cell, so these are medians over every cell.", "known_error": "These weren't themselves checked against measurements. In 356 oxide cells both constants were a median 2% above those of a method in VASP, whose static constant erred by about 25% against measured oxides. That one was 1.6 to 1.8 times too high for five of nine films with much La or Zr, and only 0.4 to 0.6 of the four highest measured constants, those of Nb₂O₅, SrTa₂O₆, LaLuO₃ and a bismuth borate.", "electronic_dielectric_constant": 2.79, "static_dielectric_constant": 8.27, "mean_born_charges_e": {"Al": 2.7, "O": -1.83, "Si": 3.17, "Y": 3.62}}, "run_times": ["r²SCAN+rVV10 relaxation, perturbation theory with a field and Allen–Feldman sums in our DFT code, 6 runs (98 to 101 atoms): 367 to 515 s each on 16 vCPUs (AMD EPYC)."]}